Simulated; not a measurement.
{"formula": "Sc6RuIn5", "space_group": "Cmmm", "property": "Bader charges", "method": {"name": "r²SCAN, with Bader's analysis of the density", "program": "our DFT code", "known_error": "In our tests on over 100 crystals, our DFT code's and VASP's mean charges of an element differed by 0.01 e in the median, and by about 0.3 e at most, in perchlorates, where our DFT code's match a calculation with all the electrons."}, "notes": ["Sites are numbered by element in the order of the structure's list, and are given only where an element's atoms differ by 0.05 e or more.", "A Bader charge is not an oxidation state: in a salt it's usually smaller, and in an alloy it also counts how the atoms share the space.", "Our own script averages the atoms' charges, and gives any maximum of the density on a bond between two like atoms of a non-metal or metalloid to those atoms.", "Electrons between the atoms, as in an electride, count as an atom's unless the density has a maximum there."], "values": {"mean_charges_e": {"Sc": 1.39, "Ru": -2.14, "In": -1.25}, "charges_of_unlike_sites_e": {"In1": -1.35, "In2": -1.23, "In3": -1.21}, "mean_basin_volumes_Å3": {"Sc": 12.5, "Ru": 30.3, "In": 29.7}}, "structure": {"cell": {"a": 4.952, "b": 14.773, "c": 6.936}, "sites": [["Sc", "4k", 0, 0, 0.2399], ["Sc", "8n", 0, 0.3434, 0.2385], ["Ru", "2b", 0.5, 0, 0], ["In", "2c", 0.5, 0, 0.5], ["In", "4i", 0, 0.1674, 0], ["In", "4j", 0, 0.1734, 0.5]], "relaxed_in": "r²SCAN", "starting_structure": "a calculated one from the Alexandria database"}, "ground_state": {"method": "r²SCAN", "program": "our DFT code", "energy_above_hull_meV_per_atom": 50, "magnetic_order": "none"}, "run_times": {"this_property": ["Our DFT code, r²SCAN single point with Bader charges (12 atoms, 360 k-points): 13 s on 16 vCPUs (AMD EPYC)."]}}